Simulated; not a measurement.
{"step": "Si• + H₂ → Si–H + H", "site": "a dangling bond on Si, backed by two Ge and one O", "place": "0.4 Å into the Si₀.₇₅Ge₀.₂₅ from interface 4, the lower (001) face of Si₀.₇₅Ge₀.₂₅ under SiO₂", "stack": "HfO₂/SiO₂ on Si₀.₇₅Ge₀.₂₅(001)", "series": ["a molecule that passivates one dangling bond and frees an H atom (at H114, a dangling bond on Si, backed by two Ge and one O) in a stack of HfO₂/SiO₂ on Si₀.₇₅Ge₀.₂₅(001), by the molecule", "the step X• + H₂ → X–H + H (X is the site's own atom), at the dangling bonds in a stack of HfO₂/SiO₂ on Si₀.₇₅Ge₀.₂₅(001)", "X• + H₂ → X–H + H (X is the site's own atom), at the dangling bond that H114 leaves in a stack of HfO₂/SiO₂ on Si(001), and in stacks of the same bonding, by the channel's share of Ge"], "model": "The clean cell has 289 atoms and is 10.9 × 10.9 Å in the plane. It repeats 16 Å of Si₀.₇₅Ge₀.₂₅, 6 Å of amorphous SiO₂, 10 Å of amorphous HfO₂ and 6 Å of amorphous SiO₂, with no vacuum. The cell is a periodic stack of 16 Å of Si₀.₇₅Ge₀.₂₅(001), at Si's r²SCAN lattice in the plane, and 10 Å of amorphous HfO₂, of about 9.5 g/cm³, with 6 Å of amorphous SiO₂ between them on each side. The alloy is ordered, and its outermost plane on each face is all Si. The channel's two faces have 24 Si–O and 4 Si–H bonds, and 2 Si–Si between their own atoms. The film has just enough oxygen to close every shell. The learned potentials NEP89 and PET-MAD melted the film and cooled it over about 160 ps, with restraints that kept the faces' chosen bonds, the layers and a small dipole, and kept it from crystallising. It was chosen from several such quenches for a clean gap and a weak field in the channel, in r²SCAN, as HfO₂/SiO₂ on Si(001), whose elements were then changed. r²SCAN made and undid 12 defects in it, to let it settle, and relaxed its atoms and its period. A real interface has many local structures, and this is only one model.", "method": "Plane-wave PAW DFT in our DFT code, with waves that fade out about a cutoff of 510 eV and end at 561, the one k-point (¼, ¼, ¼) and 0.01 eV of Gaussian smearing. A model of springs sketched routes for this step, with its possible partners and the sides from which they meet. A learned potential followed those, and proposed 3 routes. The meta-GGA r²SCAN took a single point at each one's top, and relaxed the ends of each, with all atoms free in a fixed lattice. It ran a climbing-image nudged elastic band of five inner images on 1 of them. The screened hybrid HSE06 then relaxed that route's ends and band again. The values in the double range-separated hybrid HISS and the long-range corrected hybrid LC-ωPBE are single points on HSE06's structures. The values in r²SCAN+rVV10 and the GGA RPBE are single points on r²SCAN's structures. The periodic images of each stage's fitted dipole are removed by this study's own model of layered dielectrics. Every functional's start, top and end were solved with a search for lower electronic states. This is one step at one site of one model, and another mechanism can be lower. The energies have no vibrations, tunnelling or temperature.", "known_errors": "Against 10 measured activation energies of H₂'s reaction with dangling bonds and of the H's loss, with zero-point terms, HSE06 was 0.35 eV off on average (16% of their size). That missed our marks, but beat predicting no change between like cases. The others' mean misses were: HISS 0.36 eV (17%), r²SCAN 0.39 eV (18%). At the Si and Ge of a channel, its barriers counted from H₂ in the gas were on average 0.33 eV too low (21%), and its energies to free an H atom 0.48 eV too high (18%). Some of the measured barriers count from H₂ dissolved in the oxide, which could move that first error by 0.1 eV (6%) either way. Those are all in Si, SiGe, SiC or SiO₂, and no other material's, passivant's or step's energy was checked. In 162 cases drawn at random, a wider search from another seed found a top over 0.1 eV lower in r²SCAN for 11, by up to 1.05 eV (65% of its barrier). In 124 cases, VASP's r²SCAN barrier on the same structures differed by 0.01 eV on average (0.9%). A site alone was relaxed once from the clean stack's structure, with no search for lower forms. ", "notes": ["In HSE06 and r²SCAN the H that is given off ends bonded to Hf266, and not as a free atom.", "In HSE06, HISS, r²SCAN, r²SCAN+rVV10 and RPBE the end has a hole in the stack's own bands, or on atoms further from the site. Its energy then may depend on this thin cell, so no barrier or reaction energy uses it.", "In LC-ωPBE the end has spin or a change of bonds elsewhere in the stack. Its energy then depends on this thin cell, so no barrier or reaction energy uses it."], "conventions": "The reaction energy is the end's less the start's. Each is this route's own local minimum, with the reactants or the products side by side, and their lowest form can lie well under it. Atoms keep their numbers in the clean stack, but for added ones and the site's own H, which follow those, and z runs across the layers. Each near atom is given in one periodic image, so a bond may cross the cell's edge. An IAO charge is an atom's charge in our DFT code's intrinsic atomic orbitals.", "bonds_in_HSE06": {"broken": ["H290–H291"], "formed": ["Si4–H290", "Hf266–H291"]}, "barrier_eV": {"HSE06": 1.0, "HISS": 0.99, "LC-ωPBE": 0.97, "r²SCAN": 0.99, "r²SCAN+rVV10": 0.99, "RPBE": 1.05}, "eV over the neutral dangling bond alone and H₂ in the gas": {"start": {"HSE06": -0.11, "HISS": -0.15, "LC-ωPBE": -0.11, "r²SCAN": -0.18, "r²SCAN+rVV10": -0.28, "RPBE": 0.08}, "top": {"HSE06": 0.89, "HISS": 0.84, "LC-ωPBE": 0.86, "r²SCAN": 0.81, "r²SCAN+rVV10": 0.71, "RPBE": 1.13}}, "eV over the neutral passivated site alone and a free H atom": {"start": {"HSE06": -1.0, "HISS": -0.95, "LC-ωPBE": -0.87, "r²SCAN": -1.18, "r²SCAN+rVV10": -1.27, "RPBE": -1.02}, "top": {"HSE06": 0.0, "HISS": 0.04, "LC-ωPBE": 0.1, "r²SCAN": -0.19, "r²SCAN+rVV10": -0.27, "RPBE": 0.03}}, "reaction_energy_between_the_separated_parts_eV": {"HSE06": 0.89, "HISS": 0.81, "LC-ωPBE": 0.76, "r²SCAN": 1.01, "r²SCAN+rVV10": 0.99, "RPBE": 1.1}, "agreement_of_the_functionals": {"spread_of_the_barrier": "0.08 eV, or 8% of HSE06's barrier"}, "paths": {"HSE06": {"distance_along_it_angstrom": [0.0, 0.59, 1.48, 2.2, 2.93, 3.8, 4.7], "uncorrected_energy_eV": [0.0, 0.03, 0.15, 0.27, 1.0, 0.93, 0.29], "lengths_angstrom": {"Si4–H290": [3.53, 3.21, 2.64, 2.25, 1.53, 1.49, 1.48], "Hf266–H291": [2.56, 2.84, 3.21, 3.32, 3.15, 2.56, 1.87], "H290–H291": [0.75, 0.75, 0.75, 0.76, 1.54, 2.52, 3.08]}}, "r²SCAN": {"distance_along_it_angstrom": [0.0, 0.73, 1.63, 2.35, 3.01, 3.81, 4.64], "uncorrected_energy_eV": [0.0, 0.05, 0.2, 0.36, 0.99, 0.44, 0.09], "lengths_angstrom": {"Si4–H290": [3.56, 3.14, 2.53, 2.11, 1.52, 1.48, 1.48], "Hf266–H291": [2.55, 2.87, 3.1, 3.3, 2.95, 2.04, 1.87], "H290–H291": [0.75, 0.75, 0.75, 0.77, 1.65, 2.47, 3.08]}}}, "hydrogen's_vibrations_in_r²SCAN": {"moving_atoms_with_all_others_held": ["H290", "H291"], "harmonic_modes_per_cm": {"start": [239, 262, 325, 404, 742, 4247], "top": ["347i", 256, 337, 653, 679, 1849], "end": [546, 630, 718, 727, 1619, 2185], "H₂ in the gas": [4437]}, "zero_point_energy_to_add_eV": {"barrier": {"H": -0.152, "D": -0.107}, "top_over_H₂_in_the_gas": {"H": -0.04, "D": -0.03}, "reverse_barrier": {"H": -0.164, "D": -0.116}, "reaction_energy": {"H": 0.013, "D": 0.009}}}, "rates": {"about": "Estimates as (kT/h) exp(−barrier/kT), with any zero-point term above, and with no entropy or tunnelling. They are for atoms that already lie as at that end, so the supply of a reactant isn't in them. A barrier under 0.15 eV has none, nor has a path with no top between its ends, or an end that is held or that lies over a dip. The isotope ratio is from the harmonic partition functions of the modes above. An error of 0.1 eV is a factor of 18 at 125 °C, and of 6 at 400 °C.", "forward at 125 °C": {"log10_per_second": {"HSE06": 2.2, "HISS": 2.3, "LC-ωPBE": 2.6, "r²SCAN": 2.3, "r²SCAN+rVV10": 2.3, "RPBE": 1.6}, "spread_in_decades": 1.0, "rate_over_that_with_D_for_every_moving_H": 4.8}, "forward at 400 °C": {"log10_per_second": {"HSE06": 6.8, "HISS": 6.9, "LC-ωPBE": 7.0, "r²SCAN": 6.9, "r²SCAN+rVV10": 6.9, "RPBE": 6.4}, "spread_in_decades": 0.6, "rate_over_that_with_D_for_every_moving_H": 2.8}}, "electrons_in_HSE06": {"gap of Si₀.₇₅Ge₀.₂₅, eV": 0.91, "start": {"iao_charges": {"H290": 0.03, "H291": 0.03, "Si4": 0.56}, "hirshfeld_spins": {"Si4": 0.57}, "localised orbitals over the valence edge of Si₀.₇₅Ge₀.₂₅": [{"eV": -0.5, "spin": "up", "filling": 1.0, "largest_shares": {"Si4": 0.35, "Ge10": 0.08, "Ge15": 0.06}}, {"eV": 1.2, "spin": "down", "filling": 0.0, "largest_shares": {"Si4": 0.37, "Ge10": 0.07, "Ge15": 0.07}}]}, "top": {"iao_charges": {"H290": -0.11, "H291": -0.02, "Si4": 0.75}, "hirshfeld_spins": {"H291": 0.67}, "localised orbitals over the valence edge of Si₀.₇₅Ge₀.₂₅": [{"eV": 1.26, "spin": "down", "filling": 0.0, "largest_shares": {"H291": 0.43}}]}, "end": {"iao_charges": {"H290": -0.07, "H291": -0.37, "Si4": 0.77}, "hirshfeld_spins": {"Si27": 0.03, "Ge17": 0.02, "Si29": 0.02, "Si1": 0.02}}}, "ends_in_HSE06": {"start": [{"atom": "H290", "bonds_angstrom": {"H291": 0.755}}, {"atom": "H291", "bonds_angstrom": {"H290": 0.755}}, {"atom": "Si4", "bonds_angstrom": {"O110": 1.636, "Ge10": 2.367, "Ge15": 2.372}, "bond_angles_degrees": [102.3, 104.4, 112.0]}], "end": [{"atom": "H290", "bonds_angstrom": {"Si4": 1.48}}, {"atom": "H291", "bonds_angstrom": {"Hf266": 1.87}}, {"atom": "Si4", "bonds_angstrom": {"H290": 1.48, "O110": 1.624, "Ge10": 2.372, "Ge15": 2.379}, "bond_angles_degrees": [103.1, 104.1, 109.7, 111.0, 113.1, 114.9]}]}, "near_atoms_in_HSE06_angstrom": {"start": {"H291": [0.1, 0.24, -1.18], "H290": [-0.36, -0.02, -0.65], "O155": [-2.13, -1.74, -0.6], "Si4": [-0.39, -0.32, 2.87], "Hf266": [-1.45, -1.36, -2.44], "O152": [0.67, 3.1, 0.07], "O110": [-1.52, -1.41, 2.43], "O199": [2.74, 1.61, -0.88], "O192": [1.01, -1.77, -2.71], "Si185": [2.28, 2.78, 0.13], "O187": [-2.36, 0.5, -2.75], "O134": [1.95, 0.6, -3.1], "O115": [2.59, 2.32, 1.64], "O267": [-1.29, 2.66, -2.56], "Si224": [-2.8, 2.03, -2.45], "Si211": [2.9, 1.79, -2.5], "Si166": [2.21, -0.93, -3.51], "O145": [-0.79, -3.37, -2.47], "Ge10": [-1.65, 1.23, 4.14], "Ge15": [1.12, -1.55, 4.22], "Si3": [-2.47, -2.66, 2.88], "O219": [-1.09, -0.84, -4.51], "Si19": [-2.95, -0.21, 5.56]}, "top, those over 0.1 Å from the start": {"H291": [0.0, 0.0, 0.0], "H290": [0.16, 0.16, 1.52]}, "end, those over 0.1 Å from the start": {"H291": [-0.42, 0.11, -1.39], "H290": [0.24, 0.21, 1.62], "Hf266": [-1.33, -1.24, -2.31], "O187": [-2.51, 0.51, -2.85], "O134": [2.04, 0.62, -3.16]}}, "run_times": ["r²SCAN relaxation in our DFT code (289 atoms): 197 s on 16 vCPUs (AMD EPYC).", "r²SCAN single point with a search for lower states in our DFT code, 5 runs (288 to 290 atoms): 209 to 433 s each on 32 vCPUs (AMD EPYC).", "sketches of the reaction's routes from a model of springs: 5 s on 2 vCPUs (AMD EPYC).", "searches for saddles and their ends with a learned potential, and not DFT (290 atoms): 81 s on one shared H100.", "r²SCAN single point in our DFT code, 3 runs (290 atoms): 81 to 123 s each on 32 vCPUs (AMD EPYC).", "r²SCAN relaxation of a reaction's end in our DFT code, 7 runs (288 to 290 atoms): 185 to 808 s each on 32 vCPUs (AMD EPYC, Intel Xeon).", "r²SCAN elastic band in our DFT code (290 atoms): 3,785 s on 32 vCPUs (AMD EPYC).", "HSE06 relaxation in our DFT code (289 atoms): 642 s on 32 vCPUs (AMD EPYC).", "HSE06 single point with a search for lower states in our DFT code, 5 runs (288 to 290 atoms): 63 to 87 s each on one H200.", "HSE06 relaxation of a reaction's end in our DFT code, 3 runs (288 to 290 atoms): 38 to 43 s each on one H200.", "HSE06 elastic band in our DFT code (290 atoms): 936 s on one H200.", "HISS single point with a search for lower states in our DFT code, 4 runs (288 to 290 atoms): 79 to 147 s each on one H200.", "HISS single point with a search for lower states in our DFT code (289 atoms): 105 s on one H100.", "RPBE single point with a search for lower states in our DFT code, 5 runs (288 to 290 atoms): 91 to 240 s each on 32 vCPUs (AMD EPYC, Intel Xeon).", "r²SCAN+rVV10 single point with a search for lower states in our DFT code, 5 runs (288 to 290 atoms): 119 to 420 s each on 32 vCPUs (AMD EPYC, Intel Xeon).", "LC-ωPBE single point with a search for lower states in our DFT code, 5 runs (288 to 290 atoms): 134 to 320 s each on one H200.", "r²SCAN displacements of hydrogen in our DFT code, 3 runs (290 atoms): 573 to 869 s each on 32 vCPUs (AMD EPYC, Intel Xeon)."]}